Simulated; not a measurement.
{"what": "Modifying a surface, as before an etch: added N, on bare Mo(100)", "coverage": "2 N atoms in the cell, which is 2.5 per nm², or 1/4 for each (1×1) cell of the unreconstructed face", "series": "The coverage changes, through 1, 2, 4, 6, 8 and 12 in the cell.", "method": "Plane-wave PAW DFT in our DFT code, with a smooth cutoff centred on 570 eV, a shifted 4×4 mesh, a dipole correction, and Gaussian smearing of 0.2 eV, extrapolated to zero. Slabs and gases were relaxed in r²SCAN+rVV10. RPBE and rev-vdW-DF2 are single points on the r²SCAN+rVV10 structures and lattice, and of those only rev-vdW-DF2 has dispersion. The cell keeps the untreated lattice, so a modified layer can be strained. Energies have no zero-point, thermal or spin–orbit terms, and none is a barrier. Each slab's energy had a search for lower electronic states, spin-polarised ones included. Each gas is the lowest of a few shapes, in each functional's own lowest spin, which needn't be the measured ground state.", "starting_surface": "Mo₅₆, over 79.1 Å². The slab was cut from the bulk crystal, with 7 atomic layers. The lowest 2 are held at the bulk's places. It lacks any reconstruction that needs a larger cell or another number of atoms, which the real clean face can have.", "search": "Basin hopping with short anneals, on the learned potentials PET-MAD-XS and PET-MAD-S (1.6), which have no spin, tried 7,708 structures, with the added atoms on the surface, in its bonds and beneath it. The surface's own atoms could move, but none was added or lost. A structure didn't count if a molecule had come off, if two like added atoms had bonded, if one lay among the held atoms, or if it stood over 6 Å above the starting top. DFT calculated 3 of them and relaxed 3, with PET-MAD-S choosing the optimiser's steps. The lowest in this cell needn't be the real surface's form, nor one that it can reach.", "known_errors": "This kind's check against measurements passed for structures, and missed for energies and levels. In r²SCAN+rVV10, 25 bond lengths of adatoms on metals, Si and Ge were off by a mean 1.3% (0.03 Å), and the commonest site was right in all 30 layers, though for I on Ni(100) the lowest structure was a rebuilt one, and not the measured overlayer. It overbound H, O, Cl and I on metals by a mean 12% of the bond to the free atom (0.41 eV in 14 cases, against a mark of 8%), and by 28% in the four with a halogen. On those 14, rev-vdW-DF2 erred by 12% and RPBE by 5%. They take the lowest calculated coverage, which can be below the measured one. In r²SCAN+rVV10, eight changes of a work function, ionisation energy or electron affinity were off by a mean 38% (0.51 eV, against a mark of 25%), and 11 of 12 measured signs were right. The largest error was 87% (2.6 eV), for O on diamond, where the search found a rebuilt layer that the real surface needn't have. Against nine measured enthalpies of reactions among main-group gases, the bare electronic energies were off by a mean 2% (0.16 eV) in r²SCAN+rVV10, 8% in RPBE, 5% in rev-vdW-DF2 and 2% in HSE06. Against four of tungsten's fluorides, which also lack spin–orbit coupling, r²SCAN+rVV10 overbound by a mean 7% (0.9 eV). Removal energies haven't been checked against measurements, and aren't etch rates. They can jump by several eV between coverages, with how well the hole heals. Of about 1,600 whose remaining atoms another calculation also reached, a fifth were over 10% lower with the rest in its lowest known form. RPBE's removal energies can be far below the others'. In one test each on Si, TiN and HfO₂, relaxing the slabs in RPBE at its own volume raised them by 1, 5 and 19% (up to 0.65 eV), which closed under a fifth of that difference. A second search, twice as hard and from another seed, ended over 0.05 eV a cell above or below the first in 3 of 78 plain overlayers, and in 33 of 76 rebuilt layers. Those 33 differed by a median 3% of the mean reaction energy (0.04 eV), and four by over 10%. On the same structures and one k-point, VASP differed from our DFT code by a mean 0.7% in both 173 reaction energies (0.01 eV) and 100 removal energies (0.03 eV). ", "doubts": ["Some of these results are doubtful; see the notes after them."], "lowest_structure_in_r²SCAN+rVV10": "The added atoms lie on the surface, and break none of its back bonds.", "reaction_energies_eV (negative is downhill)": [{"reaction": "1/2 N₂(g) → N(surface)", "mean_from_the_starting_surface": {"r²SCAN+rVV10": -2.64, "RPBE": -2.04, "rev-vdW-DF2": -2.51}, "methods_on_its_sign": "they agree", "mean_from_1_to_2_in_the_cell": {"r²SCAN+rVV10": -2.8, "RPBE": -2.18, "rev-vdW-DF2": -2.61}}, {"reaction": "N(g) → N(surface)", "mean_from_the_starting_surface": {"r²SCAN+rVV10": -7.44, "RPBE": -7.1, "rev-vdW-DF2": -7.67}, "methods_on_its_sign": "they agree"}, {"reaction": "NH₃(g) → N(surface) + 3/2 H₂(g)", "mean_from_the_starting_surface": {"r²SCAN+rVV10": -1.65, "RPBE": -1.24, "rev-vdW-DF2": -1.67}, "methods_on_its_sign": "they agree"}], "taking_off_an_atom": {"about": "The energy to take one atom of the surface into the gas, alone or with ligands from within 5 Å. PET-MAD-S ranked up to 12 unlike atoms that have enough within that reach, mostly with only their own and the nearest others, and DFT relaxed what the easiest of those left behind. That had no further search, so each value is an upper bound on its reaction's energy in this cell. A lone atom was taken from a modified site. Bonds and moves are net changes, since a like atom can drop into the hole. Only these products were tried.", "from_this_surface": [{"leaves_as": "Mo(g)", "its_unpaired_electrons_in_r²SCAN+rVV10": 6, "energy_eV": {"r²SCAN+rVV10": 6.5, "RPBE": 6.04, "rev-vdW-DF2": 7.34}, "methods_on_the_sign": "they agree", "bonds_cut": {"Mo–Mo": 4, "Mo–N": 2}, "atoms_tried": 3, "largest_move_of_the_rest_Å": 0.26, "doubts": ["Some of these results are doubtful; see the notes after them."], "notes_on_the_results": {"doubts": ["It's magnetic in r²SCAN+rVV10 (12.1 μB over all atoms) but hardly or not at all in RPBE, so that may be r²SCAN's known excess of magnetism."]}}], "from_the_starting_surface": [{"leaves_as": "Mo(g)", "its_unpaired_electrons_in_r²SCAN+rVV10": 6, "energy_eV": {"r²SCAN+rVV10": 6.42, "RPBE": 5.95, "rev-vdW-DF2": 7.12}, "methods_on_the_sign": "they agree", "bonds_cut": {"Mo–Mo": 6}, "atoms_tried": 3, "largest_move_of_the_rest_Å": 0.22, "doubts": ["Some of these results are doubtful; see the notes after them."], "notes_on_the_results": {"doubts": ["It's magnetic in r²SCAN+rVV10 (11.4 μB over all atoms) but hardly or not at all in RPBE, so that may be r²SCAN's known excess of magnetism."]}}]}, "the_modified_layer": {"about": "All in r²SCAN+rVV10, as means over each group. For the surface's own atoms, two numbers are the values before and after the modification. Bonds are judged by distance. A back bond joins two of the starting surface's atoms, other than H and terminal groups, and counts as broken once it's 25% longer or another atom has gone into it. ICOHP (more negative for a stronger covalent bond, and not a bond energy) and the bond order ICOBI come from our DFT code's own, still provisional projection, and compare only between bonds of the same elements. Bader's charges are left out where their basins are in doubt. Löwdin's depend on the projection, and show only trends.", "added_atoms": [{"atoms": "2 N, bonded to 5 Mo", "height_over_those_Å": 0.83, "Bader_charge_e": -1.46, "Löwdin_charge_e": -0.79, "N–Mo": {"length_Å": 2.176, "range_Å": [2.1, 2.27], "ICOHP_eV": -3.3, "ICOBI": 0.5}}], "lowest_and_highest_added_atom_over_the_starting_top_Å": [0.56, 0.56], "mean_distance_to_the_nearest_like_added_atom_Å": {"N": 4.45}, "the_surface's_atoms": [{"atoms": "6 Mo, bonded to 1 N of the added atoms", "rise_Å": -0.03, "Bader_charge_e": [-0.05, 0.25], "change_of_Löwdin_charge_e": 0.17, "size_of_the_Hirshfeld_moment_μB": [0.01, 0.06], "back_bonds_an_atom": {"before": 6.7, "kept": 6.7}, "kept_back_bonds": {"to": "Mo", "length_Å": [2.706, 2.767], "ICOHP_eV": [-2.15, -1.84], "ICOBI": [0.582, 0.492]}}, {"atoms": "2 Mo, bonded to 2 N of the added atoms", "rise_Å": 0.09, "Bader_charge_e": [-0.1, 0.46], "change_of_Löwdin_charge_e": 0.33, "back_bonds_an_atom": {"before": 6.0, "kept": 6.0}, "kept_back_bonds": {"to": "Mo", "length_Å": [2.713, 2.822], "ICOHP_eV": [-2.18, -1.53], "ICOBI": [0.605, 0.425]}}], "broken_back_bonds_in_the_cell": 0, "the_cell's_net_and_summed_absolute_moments_μB": {"before": [6.67, 10.8], "after": [7.38, 11.7], "note": "9.2 of that last sum lies on the held atoms at the slab's back, and not in the modified layer."}}, "levels_eV": {"work_function_before_and_after": {"r²SCAN+rVV10": [4.15, 3.82], "RPBE": [3.91, 3.62], "rev-vdW-DF2": [4.36, 4.11]}, "its_change": {"r²SCAN+rVV10": -0.33, "RPBE": -0.29, "rev-vdW-DF2": -0.25}}, "other_structures": {"others_that_r²SCAN+rVV10_relaxed_to_within_0.01_to_0.2_eV_a_cell": 0, "some_with_other_sites_or_bonds (which needn't be the next lowest)": [{"r²SCAN+rVV10_energy_above_this_one_eV_a_cell": 1.04, "added_atoms": "1 N bonded to 4 Mo; 1 N bonded to 5 Mo. Broken bonds of the surface's own: 1. New ones: 2."}]}, "structure": {"about": "Relaxed in r²SCAN+rVV10, in Cartesian Å, and without its 32 deepest atoms.", "cell": [[8.893, 0.0, 0.0], [0.0, 8.893, 0.0], [0.0, 0.0, 29.0]], "added": ["N 2.22 2.22 11.86", "N 6.67 2.22 11.86"], "others": ["Mo 8.89 2.22 11.39", "Mo 4.45 2.22 11.39", "Mo 2.22 4.26 11.33", "Mo 6.67 4.26 11.33", "Mo 2.22 0.19 11.33", "Mo 6.67 0.19 11.33", "Mo 0.01 6.67 11.27", "Mo 4.45 6.67 11.27", "Mo 2.22 6.67 9.93", "Mo 6.67 6.67 9.93", "Mo 0.00 8.89 9.91", "Mo 8.89 4.45 9.91", "Mo 4.45 8.89 9.91", "Mo 4.45 4.45 9.91", "Mo 2.22 2.22 9.73", "Mo 6.67 2.22 9.73", "Mo 2.22 4.49 8.27", "Mo 2.22 8.85 8.27", "Mo 6.67 4.49 8.27", "Mo 6.67 8.85 8.27", "Mo 8.89 6.67 8.27", "Mo 4.45 6.67 8.27", "Mo 0.00 2.22 8.26", "Mo 4.45 2.22 8.26"]}, "notes_on_the_results": {"doubts": ["It's magnetic in r²SCAN+rVV10 (11.7 μB over all atoms) but hardly or not at all in RPBE, so that may be r²SCAN's known excess of magnetism.", "Of the starting surface: It's magnetic in r²SCAN+rVV10 (10.8 μB over all atoms) but hardly or not at all in RPBE, so that may be r²SCAN's known excess of magnetism."]}, "run_times": ["r²SCAN+rVV10 relaxation of the starting surface in our DFT code, with other functionals' single points (56 atoms): 2,791 s on 32 vCPUs (AMD EPYC).", "r²SCAN+rVV10 relaxations of a gas in our DFT code, with other functionals' single points, 5 runs (1 to 4 atoms): 29 to 924 s each on 8 vCPUs (AMD EPYC, Intel Xeon).", "r²SCAN+rVV10 relaxations with the treatment undone, in our DFT code (56 atoms): 3,124 s on 32 vCPUs (AMD EPYC 9755).", "r²SCAN+rVV10 relaxations of the surfaces that products leave behind, in our DFT code, with other functionals' single points, 2 runs (55 to 57 atoms): 1,841 to 5,301 s each on 32 vCPUs (AMD EPYC, Intel Xeon).", "basin hopping on the learned potentials PET-MAD-XS and PET-MAD-S (1.6), 2 runs (58 atoms): 338 to 531 s each on 16 vCPUs (AMD EPYC).", "r²SCAN+rVV10 relaxations of a coverage's candidates in our DFT code, with other functionals' single points (58 atoms): 2,949 s on 32 vCPUs (AMD EPYC)."]}